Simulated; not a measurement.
{"material": "amorphous Ga₂O₃", "defect": "Ga vacancy", "method": "These results are calculated by density functional theory, in the hybrid HSE06 unless a key names another functional. The film is modelled by 6 periodic cells, with no surface, which were chosen from 8 for a low energy and a wide gap. First the learned potential PET-MAD-S 1.6 quenched them from the melt at about 50 K/ps, with springs to keep hot anions from pairing. r²SCAN then aged each by keeping whichever of over 100 local disturbances lowered it, and r²SCAN+rVV10 relaxed it to zero stress. Plain r²SCAN then relaxed its atoms once more. Each site is a random Ga atom of a cell. The film only relaxes about the defect, and isn't melted or annealed with it. The search can move the defect by a bond or more, and to another place at each charge. Our plane-wave PAW DFT code relaxed each charge at fixed volume and spin, first in r²SCAN (500 eV) from distorted starts and from the neighbouring charges' structures, and then in HSE06 (450 eV) from the best of those, at the k-point (¼, ¼, ¼), with Γ too for the band edges. Spin–orbit coupling and zero-point motion are left out. Charged cells have Kumagai and Oba's correction, and vertical levels that of Gake et al., both in our own code, with the film's dielectric constants from perturbation theory in r²SCAN, at Γ in one to three of its cells.", "known_error": "In our tests, mostly on vacancies, H and main-group guests in oxides and nitrides, a site's thermodynamic level in HSE06 moved by 0.05 eV in VASP at the same structures (root mean square), by 0.2 in a cell four times as large, and by 0.2 with 60% more starts, which moved a mean of six sites by 0.1. Most hardly moved, and a few by 1 eV or more. Those starts moved HSE06's vertical levels by 0.4 eV, and formation energies in both HSE06 and r²SCAN by 0.2, apart from two sites in Si₃N₄. Where we compared them, HSE06's gaps of such cells lay from about 1.5 eV under measured ones (SiO₂ and AlN) to about 1 over (Nb₂O₅), so whether a level near an edge is in a real film's gap isn't settled.", "check_against_measurements": "In HSE06, eleven vertical levels in amorphous oxides were 0.9 eV from measured absorption, photoemission and detrapping energies (root mean square), which misses our bar of 0.6, though an absorption also has the attraction that these leave out. The error in a change was 1.2 eV, against 2.1 for predicting none. HSE06's thermodynamic levels in two silicate glasses failed against redox potentials in melts: under 80% of pairs were in order, and changes were worse than predicting none. A melt compensates each charge and these cells don't, and the errors follow the defect's charge, by about 1 eV for each unit.", "definitions": "A level is the Fermi level at which two relaxed charges are equal in energy, whatever barrier lies between them. A vertical level keeps the atoms of its first charge, and has no attraction between electron and hole. Each method's edges are its own highest filled and lowest empty levels of the same cell with nothing added. They can be tail states, and they and the film's own traps can lie on the miscoordinated atoms that a fast quench leaves. U is the level at which a charge gains an electron less that at which it loses one. It is given only at sites where every carrier is on or beside the defect, so its mean needn't be the difference of the mean levels. A carrier counts as spread if under about half of it lies in a sphere of 15 atoms' volume. So small a cell can't hold a shallow, hydrogen-like state. A state with no unpaired electron is spin-restricted. Each method has its own state of each charge, which is the lowest that it found, except that one with a spread carrier has to be 0.7 eV lower to count, and one with a carrier trapped elsewhere 0.5 eV. Charges that weren't tried can be lower, as the film itself can trap further carriers. A bond is any contact within 0.45 Å of the covalent radii's sum that no third atom bridges at over 80°. Formation energies have the Fermi level at the method's own valence edge, and exchange atoms with α-Ga. They leave out what the glass itself gained, where undoing the defect shows a gain. An atom's spin or share is that in its Voronoi cell.", "charges_tried": ["−1", "−2", "−3"], "site": "4 of 6", "place_angstrom": [9.54, 4.31, 1.7], "bonds_of_the_Ga_that_was_there_in_r2scan": "O at 1.82, O at 1.83, O at 1.88, O at 2.01 Å", "the_host_cells_atoms_by_number_of_bonds_in_r2scan": {"Ga": {"4": 15, "5": 23, "6": 4}, "O": {"3": 53, "4": 10}}, "structure_before_relaxing_made_from_the_r2scan_host": {"lattice_angstrom": [[10.569, -0.073, -0.268], [-0.071, 10.594, 0.08], [-0.266, 0.076, 10.57]], "positions_angstrom": {"Ga1": [5.75, 8.42, 4.75], "Ga2": [0.6, 3.63, 4.98], "Ga3": [1.84, 9.27, 3.07], "Ga4": [3.6, 7.51, 6.93], "Ga5": [6.19, 9.57, 7.2], "Ga6": [1.08, 9.78, 0.24], "Ga7": [9.38, 9.26, 2.07], "Ga8": [5.06, 2.81, 3.34], "Ga9": [3.12, 1.49, 0.92], "Ga10": [7.86, 6.61, 6.37], "Ga11": [5.91, 2.19, 6.37], "Ga12": [7.28, 0.48, 4.23], "Ga13": [10.01, 6.97, 4.43], "Ga14": [1.47, 3.83, 9.96], "Ga15": [7.93, 7.07, 0.19], "Ga16": [7.8, 3.69, 4.24], "Ga17": [5.35, 0.47, 9.79], "Ga18": [3.54, 5.74, 9.87], "Ga19": [6.12, 4.52, 1.06], "Ga20": [9.98, 2.07, 9.99], "Ga21": [9.15, 9.82, 6.56], "Ga22": [0.94, 1.61, 7.55], "Ga23": [0.95, 8.21, 8.66], "Ga24": [3.84, 2.69, 8.31], "Ga25": [8.58, 10.05, 9.67], "Ga26": [7.16, 2.46, 9.34], "Ga27": [0.76, 6.53, 0.89], "Ga28": [4.34, 7.13, 2.34], "Ga29": [9.33, 5.62, 9.03], "Ga30": [4.71, 10.16, 2.38], "Ga31": [2.49, 4.43, 2.23], "Ga32": [7.83, 1.65, 1.48], "Ga33": [2.11, 6.01, 4.49], "Ga34": [7.45, 6.41, 3.06], "Ga35": [10.12, 1.03, 3.78], "Ga36": [4.97, 4.96, 5.73], "Ga37": [6.31, 5.44, 8.51], "Ga38": [8.95, 3.47, 7.28], "Ga39": [2.84, 1.27, 5.24], "Ga40": [1.12, 9.18, 5.79], "Ga41": [4.0, 8.6, 9.93], "O42": [0.43, -0.04, 6.88], "O43": [8.92, 7.64, 2.99], "O44": [-0.41, 0.32, 0.46], "O45": [7.54, 6.81, 8.97], "O46": [5.89, 4.25, 4.35], "O47": [6.12, 6.02, 6.78], "O48": [4.56, 4.07, 2.01], "O49": [2.29, 5.37, 0.38], "O50": [9.59, 3.0, 3.75], "O51": [5.73, 6.98, 3.63], "O52": [3.86, 1.63, 9.93], "O53": [7.19, 0.71, 10.33], "O54": [4.38, 1.34, 2.3], "O55": [2.17, 10.56, 1.52], "O56": [2.04, 2.95, 1.13], "O57": [0.43, 5.53, 5.16], "O58": [4.7, 8.76, 6.19], "O59": [2.31, 4.08, 4.12], "O60": [7.86, 4.58, 2.51], "O61": [4.3, 7.1, 0.54], "O62": [6.68, 6.37, 1.3], "O63": [6.91, 2.1, 3.29], "O64": [10.26, 9.3, 9.02], "O65": [3.53, 6.12, 5.72], "O66": [3.68, 8.76, 2.95], "O67": [2.22, 9.07, 9.74], "O68": [0.75, 8.31, 1.51], "O69": [6.37, 0.44, 5.93], "O70": [5.17, 9.58, 8.74], "O71": [8.52, 0.3, 2.54], "O72": [7.92, 9.82, 7.95], "O73": [8.43, 8.77, 0.51], "O74": [5.74, 1.76, 8.3], "O75": [0.14, 10.06, 3.44], "O76": [9.33, 5.82, 0.39], "O77": [2.75, 1.69, 7.1], "O78": [1.07, 1.89, 9.39], "O79": [8.8, 1.91, 8.52], "O80": [5.22, 4.94, 9.88], "O81": [4.89, 3.67, 7.04], "O82": [0.3, 6.75, 9.53], "O83": [6.77, 2.88, 0.52], "O84": [4.49, 2.01, 4.93], "O85": [3.97, 7.07, 8.64], "O86": [7.25, 8.35, 5.93], "O87": [0.05, 3.09, 6.8], "O88": [1.87, 8.08, 7.09], "O89": [2.86, 4.19, 8.85], "O90": [5.04, 9.78, 0.63], "O91": [2.44, 10.11, 4.85], "O92": [8.91, 0.4, 5.08], "O93": [0.57, 5.19, 2.26], "O94": [6.11, 9.78, 3.55], "O95": [9.38, 2.64, 0.97], "O96": [9.92, 8.24, 5.85], "O97": [7.6, 4.12, 8.68], "O98": [9.11, 5.48, 7.18], "O99": [8.26, 5.86, 4.7], "O100": [1.15, 1.82, 4.69], "O101": [10.25, 3.99, 9.39], "O102": [7.62, 3.04, 6.01], "O103": [1.25, 7.81, 4.33], "O104": [2.91, 6.18, 2.83]}}, "gap_in_hse06_ev": 3.67, "gap_in_r2scan_ev": 2.52, "levels": [{"charges": "−1/−2", "above_valence_edge_in_hse06_ev": 2.4, "below_conduction_edge_in_hse06_ev": 1.27, "above_valence_edge_in_r2scan_ev": 1.27}, {"charges": "−2/−3", "above_valence_edge_in_hse06_ev": 1.59, "below_conduction_edge_in_hse06_ev": 2.08, "above_valence_edge_in_r2scan_ev": 0.82}, {"charges": "−1/−3", "above_valence_edge_in_hse06_ev": 2.0, "below_conduction_edge_in_hse06_ev": 1.68, "above_valence_edge_in_r2scan_ev": 1.05}], "vertical_levels": [{"from_charge": "−2", "to_charge": "−3", "above_valence_edge_in_hse06_ev": 3.13, "below_conduction_edge_in_hse06_ev": 0.54}], "u_by_charge_in_hse06_ev": {"−2": -0.81}, "states_in_hse06": [{"charge": "−1", "unpaired_electrons": 0, "carriers": "on or beside the defect", "lowest_of_the_charges_tried_at_fermi_levels": "below 2.00 eV", "formation_energy_in_r2scan_ev": 8.42, "correction_included_in_hse06_ev": 0.33, "new_bonds_between_anions": ["O76–O93 at 1.43 Å"], "other_minima": [{"uncorrected_energy_over_this_in_hse06_ev": 0.43, "unpaired_electrons": 0}, {"uncorrected_energy_over_this_in_hse06_ev": 0.85, "unpaired_electrons": 2}], "unpaired_electrons_tried_in_either_method": [0, 2], "starts": {"HSE06": 3, "r²SCAN": 26}, "largest_force_ev_per_angstrom": 0.012, "relaxed_positions_of_atoms_that_moved_over_0.15_angstrom": {"Ga2": [0.44, 3.64, 4.83], "Ga7": [9.23, 9.56, 1.95], "Ga8": [5.03, 2.79, 3.49], "Ga13": [9.97, 7.09, 4.26], "Ga16": [7.61, 3.88, 4.46], "Ga19": [6.17, 4.52, 1.22], "Ga20": [10.11, 1.93, 10.01], "Ga22": [0.66, 1.62, 7.63], "Ga24": [3.76, 2.54, 8.3], "Ga26": [7.45, 2.49, 10.02], "Ga27": [1.21, 6.7, 0.85], "Ga29": [9.5, 5.66, 9.04], "Ga31": [2.71, 4.39, 2.21], "Ga32": [8.22, 2.54, 2.15], "Ga36": [4.88, 4.95, 5.95], "Ga37": [6.43, 5.13, 8.56], "Ga39": [2.7, 1.3, 5.32], "O43": [8.8, 7.74, 2.95], "O45": [7.68, 6.51, 9.13], "O46": [5.71, 4.29, 4.52], "O47": [6.12, 5.98, 6.95], "O50": [9.4, 2.89, 3.7], "O52": [3.96, 1.68, 10.04], "O53": [7.22, 0.7, 9.89], "O57": [0.28, 5.56, 4.9], "O59": [2.17, 4.15, 4.0], "O60": [7.57, 4.49, 2.62], "O63": [6.83, 2.18, 3.59], "O68": [1.06, 8.39, 1.46], "O70": [5.28, 9.38, 8.76], "O71": [8.53, 0.6, 2.54], "O72": [7.97, 9.61, 7.88], "O74": [5.29, 1.41, 8.03], "O77": [2.5, 1.75, 7.12], "O78": [1.22, 1.86, 9.51], "O79": [9.38, 1.63, 8.27], "O80": [5.33, 4.89, 10.0], "O81": [4.94, 3.69, 7.24], "O82": [0.44, 6.82, 9.55], "O83": [6.7, 2.77, 0.92], "O84": [4.37, 2.05, 5.08], "O87": [0.0, 3.13, 6.64], "O93": [-0.14, 5.73, 1.67], "O95": [9.22, 2.69, 0.56], "O97": [7.58, 3.7, 8.69], "O100": [1.11, 1.88, 4.52], "O101": [10.33, 3.99, 9.15], "O104": [2.71, 6.25, 2.71]}}, {"charge": "−2", "unpaired_electrons": 1, "carriers": "on or beside the defect", "formation_energy_in_r2scan_ev": 9.69, "correction_included_in_hse06_ev": 1.1, "Ga_atoms_that_moved_over_1.2_angstrom_and_may_have_moved_the_defect": 2, "atoms_with_most_spin": [{"atom": "O101", "spin": 0.85, "from_where_the_vacancy_was_made_angstrom": 3.4, "bonds": "Ga at 1.91, Ga at 2.03, Ga at 2.24 Å"}], "other_minima": [{"uncorrected_energy_over_this_in_hse06_ev": 0.16, "unpaired_electrons": 1}], "unpaired_electrons_tried_in_either_method": [1], "starts": {"HSE06": 4, "r²SCAN": 21}, "largest_force_ev_per_angstrom": 0.031, "relaxed_positions_of_atoms_that_moved_over_0.15_angstrom": {"Ga1": [6.47, 8.3, 4.41], "Ga2": [0.4, 3.67, 4.97], "Ga4": [3.93, 7.61, 6.72], "Ga6": [1.23, 9.63, 0.26], "Ga7": [8.96, 9.45, 2.28], "Ga11": [5.86, 2.28, 6.48], "Ga12": [7.3, 0.62, 4.39], "Ga13": [10.04, 6.89, 4.26], "Ga14": [1.27, 3.78, 10.27], "Ga15": [8.13, 7.05, -0.13], "Ga16": [7.67, 3.88, 4.39], "Ga18": [3.27, 5.87, 9.61], "Ga20": [9.91, 1.76, 9.98], "Ga21": [9.27, 9.5, 6.64], "Ga22": [0.8, 1.67, 7.52], "Ga23": [1.38, 8.32, 8.37], "Ga24": [3.71, 2.73, 8.41], "Ga25": [8.23, 10.0, 9.71], "Ga27": [0.43, 6.5, 1.37], "Ga29": [10.21, 6.28, 8.54], "Ga30": [4.91, 10.11, 2.33], "Ga31": [2.73, 4.35, 2.26], "Ga32": [8.38, 2.63, 1.95], "Ga34": [7.78, 6.29, 2.76], "Ga37": [6.2, 5.58, 8.61], "Ga38": [8.85, 3.66, 7.47], "Ga40": [1.21, 9.18, 5.59], "O42": [0.45, -0.1, 7.03], "O43": [8.26, 8.1, 3.34], "O44": [-0.27, -0.09, -0.22], "O45": [7.12, 7.17, 8.82], "O46": [5.73, 4.26, 4.42], "O49": [1.66, 5.22, 0.89], "O50": [9.41, 2.95, 3.81], "O51": [5.89, 6.96, 3.3], "O53": [7.11, 0.67, 10.18], "O56": [2.18, 2.85, 1.25], "O58": [5.13, 8.62, 5.85], "O59": [2.07, 4.09, 4.0], "O60": [7.61, 4.38, 2.54], "O61": [4.05, 7.05, 0.44], "O62": [7.0, 6.24, 1.02], "O63": [6.9, 2.18, 3.53], "O64": [10.13, 8.18, 8.23], "O66": [3.74, 8.8, 2.8], "O67": [2.29, 9.32, 9.6], "O68": [1.07, 8.22, 1.42], "O70": [5.09, 9.64, 8.55], "O71": [8.68, 0.69, 2.47], "O74": [5.67, 1.89, 8.36], "O75": [0.07, 9.96, 3.32], "O76": [9.78, 6.27, -0.29], "O78": [0.96, 2.04, 9.39], "O79": [8.75, 2.05, 8.57], "O80": [5.03, 4.97, 9.89], "O81": [4.67, 3.67, 7.08], "O82": [1.52, 6.56, 8.96], "O83": [6.99, 2.9, 0.62], "O85": [4.14, 7.14, 8.49], "O86": [7.56, 8.33, 5.99], "O87": [-0.09, 3.17, 6.85], "O88": [2.34, 8.5, 6.86], "O89": [2.7, 4.14, 9.15], "O91": [2.38, 10.25, 4.66], "O92": [8.93, 0.19, 5.09], "O93": [-0.74, 6.33, 2.77], "O94": [6.3, 9.91, 3.51], "O95": [9.83, 2.72, 0.82], "O96": [10.15, 8.25, 5.55], "O97": [7.42, 4.21, 8.71], "O100": [1.02, 1.84, 4.82], "O101": [10.33, 4.31, 9.02], "O102": [7.52, 3.19, 6.14], "O103": [1.42, 7.77, 4.19], "O104": [3.09, 6.07, 2.92]}}, {"charge": "−3", "unpaired_electrons": 0, "lowest_of_the_charges_tried_at_fermi_levels": "above 2.00 eV", "formation_energy_in_r2scan_ev": 10.51, "correction_included_in_hse06_ev": 2.14, "Ga_atoms_that_moved_over_1.2_angstrom_and_may_have_moved_the_defect": 1, "other_minima": [{"uncorrected_energy_over_this_in_hse06_ev": 0.3, "unpaired_electrons": 0}], "unpaired_electrons_tried_in_either_method": [0], "starts": {"HSE06": 2, "r²SCAN": 12}, "largest_force_ev_per_angstrom": 0.03, "relaxed_positions_of_atoms_that_moved_over_0.15_angstrom": {"Ga1": [6.41, 8.32, 4.44], "Ga2": [0.34, 3.62, 4.96], "Ga4": [3.92, 7.55, 6.74], "Ga6": [1.26, 9.63, 0.31], "Ga7": [8.89, 9.43, 2.3], "Ga10": [7.74, 6.54, 6.46], "Ga11": [6.14, 2.3, 6.73], "Ga12": [7.27, 0.63, 4.39], "Ga13": [10.0, 6.8, 4.36], "Ga14": [1.22, 3.87, 10.15], "Ga15": [8.09, 7.1, -0.11], "Ga16": [7.64, 3.91, 4.45], "Ga18": [3.28, 5.88, 9.64], "Ga20": [9.99, 1.77, 10.07], "Ga21": [9.25, 9.44, 6.71], "Ga22": [0.76, 1.62, 7.54], "Ga23": [1.35, 8.3, 8.41], "Ga24": [3.62, 2.68, 8.37], "Ga25": [8.25, 10.06, 9.74], "Ga26": [7.25, 2.54, 9.59], "Ga27": [0.4, 6.52, 1.43], "Ga29": [10.2, 6.2, 8.65], "Ga30": [4.86, 10.14, 2.34], "Ga31": [2.67, 4.36, 2.23], "Ga32": [8.35, 2.64, 2.07], "Ga34": [7.72, 6.33, 2.8], "Ga35": [10.05, 0.82, 3.85], "Ga36": [4.84, 4.84, 5.86], "Ga37": [6.22, 5.55, 8.67], "Ga38": [9.04, 3.73, 7.63], "Ga39": [2.67, 1.33, 5.2], "Ga40": [1.18, 9.11, 5.63], "O42": [0.44, -0.15, 7.03], "O43": [8.11, 8.14, 3.34], "O44": [-0.24, -0.1, -0.18], "O45": [7.09, 7.17, 8.83], "O46": [5.74, 4.26, 4.46], "O49": [1.62, 5.25, 0.9], "O50": [9.32, 3.0, 3.84], "O51": [5.82, 6.96, 3.36], "O52": [3.8, 1.52, 9.85], "O54": [4.55, 1.31, 2.14], "O57": [0.45, 5.49, 5.35], "O58": [5.08, 8.62, 5.89], "O59": [1.94, 4.09, 3.94], "O60": [7.55, 4.45, 2.59], "O61": [4.05, 7.07, 0.46], "O62": [6.97, 6.29, 1.05], "O63": [6.87, 2.21, 3.56], "O64": [10.11, 8.16, 8.21], "O65": [3.44, 6.0, 5.85], "O67": [2.28, 9.33, 9.61], "O68": [1.12, 8.22, 1.46], "O69": [6.3, 0.6, 6.03], "O70": [5.1, 9.67, 8.59], "O71": [8.59, 0.65, 2.59], "O74": [5.85, 1.88, 8.5], "O75": [0.01, 9.9, 3.29], "O76": [9.77, 6.43, -0.21], "O77": [2.57, 1.73, 7.08], "O79": [8.82, 2.03, 8.66], "O80": [5.03, 4.98, 9.93], "O81": [4.72, 3.51, 7.09], "O82": [1.53, 6.57, 9.05], "O83": [6.98, 2.93, 0.72], "O84": [4.18, 2.11, 4.77], "O85": [4.13, 7.16, 8.52], "O86": [7.5, 8.34, 6.05], "O87": [-0.1, 3.07, 6.79], "O88": [2.31, 8.43, 6.89], "O89": [2.73, 4.16, 9.09], "O91": [2.3, 10.2, 4.68], "O92": [8.88, 0.17, 5.16], "O93": [-0.78, 6.39, 2.84], "O94": [6.18, 9.95, 3.59], "O95": [9.8, 2.61, 0.94], "O96": [10.09, 8.24, 5.53], "O97": [7.47, 4.21, 8.79], "O98": [9.11, 5.67, 7.24], "O100": [0.94, 1.81, 4.7], "O101": [10.31, 4.34, 8.98], "O102": [7.64, 3.26, 6.24], "O103": [1.42, 7.72, 4.24], "O104": [3.07, 6.05, 2.96]}}]}